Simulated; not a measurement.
{"formula": "Tl2Bi2SnS6", "space_group": "P-31m", "property": "refractive index and optical absorption", "method": {"name": "r²SCAN+rVV10 by independent particles, moved to HSE06's gap, without excitons, local fields, phonons or spin–orbit coupling", "program": "dft", "known_error": "In our tests on 54 crystals with direct gaps over 1.2 eV, it missed the refractive index measured below the gap by 3% on average, while Abbe numbers were about a quarter too high, and absorption near the edge was often only half the measured."}, "notes": ["If p, d or f levels of Tl and Bi form a band edge, spin–orbit coupling mixes them, which can brighten a weak or forbidden transition, though not one that parity forbids.", "The remaining notes are on the crystal's structure and ground state.", "The ground state's two gaps alone don't show whether spin–orbit coupling has inverted the bands.", "Without spin–orbit coupling, the gap in r²SCAN+rVV10 of a compound of Pb, Bi or Po can be far wider than the real one, as it is in PbTe and Bi₂Te₃."], "caution": "Some of these results are doubtful; see the notes after them.", "structure": {"cell": {"a": 6.789, "c": 7.555}, "sites": [["Tl", "2c", "1/3", "2/3", 0], ["Bi", "2d", "1/3", "2/3", 0.5], ["Sn", "1b", 0, 0, 0.5], ["S", "6k", 0.306, 0, 0.2954]], "relaxed_in": "r²SCAN+rVV10", "starting_structure": "a calculated one, made by putting other elements into a structure from the Materials Project or the Crystallography Open Database and relaxing it with the learned potential PET-OMat"}, "values": {"refractive_index_at_long_wavelengths": 3.05, "electronic_permittivity": 9.33, "refractive_index_at_589_nm": 3.52, "refractive_index_at_589_nm_by_polarisation": {"across c": 3.47, "along c": 3.68}, "birefringence_at_long_wavelengths": 0.026, "birefringence_at_589_nm": 0.212, "abbe_number": null, "onset_of_direct_absorption_at_1_per_μm_eV": 1.68, "onset_above_band_gap_eV": 1.16, "onset_of_direct_absorption_at_10_per_μm_eV": 2.09, "direct_absorption_at_589_nm_per_μm": 11, "efficiency_of_an_ideal_solar_cell_0.5_μm_thick_by_direct_absorption_percent": 5.2}, "ground_state": {"method": "r²SCAN+rVV10", "program": "dft", "energy_above_hull_meV_per_atom": 54, "magnetic_order": "none"}, "notes_on_the_results": {"notes": ["Every transition is moved up by 0.24 eV, which makes the least direct gap 1.17 eV, as in HSE06. The band gap in HSE06 is 0.52 eV, and without phonons nothing is absorbed between the two.", "The transition across r²SCAN+rVV10's least direct gap, at Γ, is forbidden or nearly so: its Kane energy 2|p|²/m is under 0.01 eV. The first transition at that point whose mean Kane energy is 1 eV or more lies 1.67 eV higher.", "Direct absorption that is under 1 per μm, but can still matter in a thick piece, begins at the least direct gap of 1.17 eV.", "The polarisations' onsets lie close together: their spread, from where one reaches 1 per μm to where all do, is 0.02 eV.", "Up to 8 eV, the mean ε₂, smoothed by 0.1 eV, has a peak of 19 at 4.2 eV.", "Light of 589 nm lies above the direct gap, so the index there is the real part of a complex one, which we haven't tested and which can change fast with the wavelength. The mean index rises by 0.1936 from 656 to 486 nm, for an Abbe number of 12.9, which doesn't count, since the crystal absorbs at or near those wavelengths.", "Sunlight (AM1.5G) offers 66.3 mA/cm² above the band gap of 0.52 eV, of which a film 500 nm thick on a mirror, with no reflection at its front, absorbs 24.6 by direct transitions. With only the radiative loss of a perfect absorber with that gap, a film's efficiency would be 5.2%. With so indirect a gap a real film also absorbs with a phonon's help, as silicon does, and could be far more efficient.", "Spin–orbit coupling, which is left out, narrows the least direct gap by 0.36 eV, and may move the onsets by as much. A solar cell's efficiency could be far from this one.", "Spin–orbit coupling may invert these bands, which would make this spectrum's edge false.", "The onsets share the error of HSE06's gap. In our tests on 27 semiconductors to which it gave under 1 eV, HSE06 missed the measured gap by 0.2 eV on average."]}, "run_times": {"this_property": ["HSE06 single point with band energies (11 atoms, 4×4×4 k-mesh, bands at 2 k-points): 49 s on 16 vCPUs (Intel Xeon).", "r²SCAN+rVV10 single point with independent-particle optics (11 atoms, 150 k-points, 75-point k-mesh for the optics, 108 bands, k·p interpolation between the k-points): 50 s on 4 vCPUs (Intel Xeon).", "r²SCAN+rVV10 single point with independent-particle optics (11 atoms, 150 k-points, 1 k-point for the optics, 18 empty bands): 30 s on 4 vCPUs (Intel Xeon).", "Together these used 18 vCPU-minutes."]}}